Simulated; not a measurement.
{"formula": "YScHg", "space_group": "P2_1/m", "property": "magnetic moments under pressure", "method": {"name": "r²SCAN, from cells of slightly less and more volume with the shape and atoms relaxed, at 0 K", "program": "dft", "known_error": "In our tests of r²SCAN on three strongly magnetic metals, the net moment's fall with pressure was within 12% of the measured one in two of them, but three times too small in YFe₂, and in 29 crystals whose d ln m/d ln V was 1 or more, another meta-GGA found no magnetic order in half, and typically differed by a factor of two in the rest."}, "notes": ["The values leave out spin–orbit coupling."], "caution": "The crystal's structure or ground state is in some doubt; see the notes after the results.", "values": {"log_moment_slope_with_log_volume": 2.57, "hydrostatic_bulk_modulus_GPa": 69.2}, "structure": {"cell": {"a": 7.278, "b": 4.752, "c": 13.219, "beta": 90.2}, "sites": [["Y", "2e", 0.006, 0.25, 0.2927], ["Y", "2e", 0.5185, 0.25, 0.3709], ["Y", "2e", 0.6368, 0.25, 0.0827], ["Sc", "2e", 0.0264, 0.25, 0.9166], ["Sc", "2e", 0.1587, 0.25, 0.5428], ["Sc", "2e", 0.6621, 0.25, 0.7836], ["Hg", "2e", 0.2288, 0.25, 0.0975], ["Hg", "2e", 0.2762, 0.25, 0.7529], ["Hg", "2e", 0.7599, 0.25, 0.5701]], "relaxed_in": "r²SCAN", "starting_structure": "a calculated one from the Alexandria database"}, "ground_state": {"method": "r²SCAN", "program": "dft", "energy_above_hull_meV_per_atom": 26, "magnetic_order": "ferromagnetic"}, "notes_on_the_results": {"notes": ["With 2% less and more volume (steps of 0.02 in ln V), and the shape and atoms relaxed, in the same magnetic order, the pressure changes by +1.44 and −1.32 GPa, which is a bulk modulus of 69.2 GPa. Each 1% of volume changes a by 0.39%, b by 0.29% and c by 0.32%, and the angles too.", "The integral of the spin density's size, which is 0.11 μB per atom, changes by −5.00% when squeezed and by +5.29% when stretched, so d ln m/d ln V is 2.57. The net moment changes by −0.004 and +0.005 μB per formula unit.", "The remaining notes are on the crystal's structure and ground state.", "The crystal lies 26 meV per atom above another structure of this formula, one built by analogy with a form of ErYHg, in space group Pnma.", "DFT often gives a metal weak moments that the real one lacks, so this one's may not be real."]}, "run_times": {"this_property": ["r²SCAN relaxation in a fixed cell, 9 runs (18 atoms, 192 k-points, spin-polarised): from 2.2 min (2 steps) to 9.8 min (4 steps) on 16 vCPUs, summing to 45 min."]}}